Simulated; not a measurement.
{"formula": "Sc3Mg2Zr", "space_group": "P4/mmm", "property": "plasma frequency and Fermi velocity", "method": {"name": "r²SCAN", "program": "The DFT code and BoltzTraP2 26.3.1", "known_error": "In our tests on 28 metals, its plasma frequencies missed the measured ones by 13% in the median and were mostly too high, most of all in the magnets Fe and FeSn, at 1.7 and 2.6 times the measured."}, "notes": ["BoltzTraP2 interpolated the bands from 360 irreducible k-points. The sums over the Fermi surface are at 300 K, without spin–orbit coupling. The plasma frequency is Drude's, unscreened. All electrons are taken to have one mean free path λ, which isn't calculated. Correlations that make electrons heavier are left out."], "values": {"plasma_frequency_eV": 3.16, "rms_fermi_velocity_1e5_m_per_s": 3.37, "resistivity_times_mean_free_path_1e-16_ohm_m2": 17.5, "lowest_plasma_frequency_eV": 2.14, "highest_plasma_frequency_eV": 3.56, "resistivity_times_mean_free_path_along_best_axis_1e-16_ohm_m2": 13.8, "resistivity_times_mean_free_path_along_worst_axis_1e-16_ohm_m2": 38.6}, "structure": {"cell": {"a": 3.28, "c": 13.208}, "sites": [["Sc", "1a", 0, 0, 0], ["Sc", "2g", 0, 0, 0.3356], ["Mg", "2h", 0.5, 0.5, 0.1648], ["Zr", "1d", 0.5, 0.5, 0.5]], "relaxed_in": "r²SCAN", "starting_structure": "a calculated one from the Alexandria database"}, "ground_state": {"method": "r²SCAN", "program": "dft", "energy_above_hull_meV_per_atom": 10, "magnetic_order": "none"}, "notes_on_the_results": {"notes": ["The plasma frequency is 3.56 eV in the ab plane and 2.14 along c, with a root mean square of 3.16. On their own k-mesh, these sums have 0.79 states per eV and atom at the Fermi level.", "The resistivity times λ is 13.8 × 10⁻¹⁶ Ω m² in the ab plane and 38.6 along c, with a harmonic mean of 17.5."]}, "run_times": {"this_property": ["r²SCAN single point with band energies, 2 runs (6 atoms, 288 k-points): 11 s (bands at 70 k-points) and 15 s (bands at 156 k-points) on 4 vCPUs (AMD EPYC).", "r²SCAN single point with band energies, 3 runs (6 atoms, 288 k-points): from 9 s to 12 s (both of those: bands at 320 k-points) on 16 vCPUs (AMD EPYC), summing to 31 s.", "BoltzTraP2, band interpolation and Boltzmann transport, 3 runs (6 atoms, 6 bands): from 3 s (70 irreducible k-points) to 4 s (360 irreducible k-points) on 4 vCPUs (Intel Xeon), summing to 10 s.", "Together these used 11 vCPU-minutes."]}}